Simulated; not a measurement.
{"formula": "Cs2CeBi2S6", "space_group": "C2/m", "property": "electric field gradients and quadrupole couplings", "method": {"name": "r²SCAN+rVV10", "program": "dft", "known_error": "In our tests on 74 crystals, 83 quadrupole couplings of various elements lay typically 10% from the measured ones, and within 25% four times in five, though small ones can be far off."}, "notes": ["The gradients are for atoms at rest. Vzz is the tensor's principal value of largest size. A coupling is the size of eQVzz/h, for the isotope's tabulated quadrupole moment Q (Stone, IAEA, INDC(NDS)-0833, 2021, and for Bi arXiv:2503.19488). A site's number counts its element's sites in the structure's order. The gradients are calculated with harder PAW data than usual, which can change the gradients at elements other than Bi by about a tenth.", "Spin–orbit coupling is left out, which can move the gradients at and beside Ce and Bi. In our tests it moved some heavy elements' by next to nothing, and Bi's in Bi₂Se₃ by over half.", "The remaining notes are on the crystal's structure and ground state.", "r²SCAN leaves the 4f electron of trivalent Ce at the Fermi level, which can make an insulator a metal. A partly filled 4f shell has several states in r²SCAN, and a calculation can end in one that is up to 0.1 eV per atom above the lowest."], "caution": "Some of these results are doubtful; see the notes after them.", "structure": {"cell": {"a": 7.072, "b": 12.265, "c": 8.535, "beta": 106.67}, "sites": [["Cs", "4g", 0, 0.1697, 0], ["Ce", "2c", 0, 0, 0.5], ["Bi", "4h", 0, 0.3326, 0.5], ["S", "4i", 0.2593, 0, 0.3162], ["S", "8j", 0.2255, 0.1626, 0.6842]], "relaxed_in": "r²SCAN+rVV10", "starting_structure": "a calculated one from the Alexandria database"}, "values": {"sites": {"Cs": {"Vzz_1e21_V_per_m2": -12.3, "asymmetry": 0.13, "isotope": "133Cs", "quadrupole_coupling_size_MHz": 1.02, "highest_NQR_line_MHz": 0.219}, "Ce": {"Vzz_1e21_V_per_m2": 6.76, "asymmetry": 0.11}, "Bi": {"Vzz_1e21_V_per_m2": -2.84, "asymmetry": 0.82, "Vzz_axis": "at 51° to its shortest bond (to S)", "isotope": "209Bi", "quadrupole_coupling_size_MHz": 29.0, "highest_NQR_line_MHz": 4.56}, "S1": {"Vzz_1e21_V_per_m2": -5.48, "asymmetry": 0.13, "isotope": "33S", "quadrupole_coupling_size_MHz": 9.19, "highest_NQR_line_MHz": 4.61}, "S2": {"Vzz_1e21_V_per_m2": -5.91, "asymmetry": 0.14, "isotope": "33S", "quadrupole_coupling_size_MHz": 9.91, "highest_NQR_line_MHz": 4.97}}}, "ground_state": {"method": "r²SCAN+rVV10", "program": "dft", "energy_above_hull_meV_per_atom": 9, "magnetic_order": "none"}, "notes_on_the_results": {"notes": ["By Löwdin's projections, Bi's p orbital along the axis of Vzz holds 0.71 electrons, and the two across it 0.70 each on average. These counts move charge from anions to cations, so they compare only between sites with like neighbours, and to about 0.03 electron. In our tests an imbalance of under 0.2 electron followed the gradient poorly.", "Where the asymmetry is near 1, Vzz's sign and axis say little.", "The remaining notes are on the crystal's structure and ground state.", "Spin–orbit coupling narrows the gap in r²SCAN+rVV10 little, if at all. In our tests on such compounds of Pb, Bi or Po, that gap was typically 20 to 30% narrower than HSE06's, which may itself be too wide.", "Its Ce comes out tetravalent, with no moment, which is doubtful in a compound without N, O, F or Cl: in our tests Ce was trivalent in all 30 such compounds that had a gap and a measured structure, though most of their formulas ask for that. So the real crystal, if it exists, may have moments on Ce, and then a narrower gap or none, whatever the method's usual error."]}, "run_times": {"this_property": ["r²SCAN+rVV10 single point with electric field gradients (11 atoms, 108 k-points, 800 eV cutoff): 74 s on 16 vCPUs (Intel Xeon).", "r²SCAN+rVV10 single point (11 atoms, 108 k-points): 19 s on 16 vCPUs (Intel Xeon).", "Together these used 25 vCPU-minutes."]}}